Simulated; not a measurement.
{"property": "how strain changes a hop's barrier", "host": "monoclinic ZrO2", "formula": "ZrO2", "defect": "an interstitial Mg", "symbol": "Mg_i", "method": "Plane-wave PAW DFT, in a supercell of 144 sites with one k-point away from Γ, Gaussian smearing of 0.01 eV and no symmetry, at 0 K and without vibrations, dispersion or spin–orbit coupling. The starts are the lowest form and the highest saddle of the lowest path for long-range travel that a search with elastic bands had found in r²SCAN, without strain and with an older build. r²SCAN relaxed the atoms to 0.005 eV/Å without strain, and to 0.01 at each strain of the series. The saddle, to twice those forces, came from a minimum-mode search that tested its curvature and order once but not its ends, and was mostly followed by relaxations across that mode and our own Newton steps along it. HSE06 and PBEsol each moved the atoms again, without strain. Each method has its own lattice and elastic constants, and its cutoff's middle is 570 eV in r²SCAN, 510 eV in HSE06 and 510 eV in PBEsol. Each relaxed cell was searched for lower electronic states. A strained one starts from the unstrained structure and magnetic order, so another form may come lower under strain. Dipoles come from the stress less the perfect supercell's, averaged over the defect's own symmetry. Charged formation energies have Kumagai and Oba's correction, with r²SCAN's static permittivity and its slope in the strain. Their dipoles take the band edge's own slope, in place of the program's estimated offset. A barrier is a plain difference of energies.", "known_error": "This kind missed its check against measurements. The main methods missed five measured migration volumes, all small, by 93% of their mean size on average. Only one was in a host with a gap, germanium, where r²SCAN has the right sign but over twice the size. No saddle's anisotropy was checked. A migration volume can depend on the supercell's size, mostly in oxides and Ge. In r²SCAN a larger supercell changed 13 of 77 migration volumes by over 10% and 0.5 Å³, with a median of 19% among those. Ten of them were among the 32 in oxides, and two among the five in Ge.", "definitions": "Strain and stress are positive in tension. The conventional cell's a lies along x and its b in the plane of x and y, and tensors are listed as xx, yy, zz, yz, xz and xy. The elastic dipole is minus the formation energy's slope in the strain, with the atoms' chemical potentials fixed. The relaxation volume is that energy's slope in the pressure, where 1 Å³ is 6.24 meV/GPa. It's the crystal's change of volume at a fixed number of sites. An atom's listed neighbours are only its nearest, and may leave out bonds that are over about a tenth longer. A charged defect's values depend on where its electrons go, and have the Fermi level tied to the valence band's top unless they name the conduction band. Where a strain splits either edge, dipoles and slopes take its mean. The barrier is the saddle's energy over the lowest form's, which needn't lie beside it, and leaves out the defect's formation. The migration dipole is the saddle's less the mean over the lowest form's orientations, and a positive migration volume means that pressure raises the barrier. Under biaxial strain the crystal is a film on the named plane with a free face, and under uniaxial stress a bar along the named direction with free sides, both by linear elasticity.", "notes": ["Another path's top lay within 0.15 eV of this saddle, and could come lower under strain.", "This charge needn't be the stable one at a given Fermi level.", "At a biaxial strain of -2% in r²SCAN, the saddle may have changed its form, as an atom moved 0.52 Å.", "At a biaxial strain of -1% in r²SCAN, the saddle may have changed its form, as an atom moved 0.44 Å and its energy is 44 meV higher than the stresses account for.", "At a biaxial strain of +2% in r²SCAN, the saddle may have changed its form, as an atom moved 0.43 Å."], "host_crystal": {"space_group": "P2_1/c", "a_b_c_Å": {"r²SCAN": [5.153, 5.225, 5.33], "HSE06": [5.15, 5.197, 5.323], "PBEsol": [5.128, 5.211, 5.296]}, "β_in_r²SCAN_degrees": 99.4, "volume_per_atom_Å3": {"r²SCAN": 11.8, "HSE06": 11.71, "PBEsol": 11.63}, "bulk_modulus_GPa": {"r²SCAN": 176, "HSE06": 203, "PBEsol": 170}, "elastic_constants_in_r²SCAN_GPa": {"C11": 320, "C12": 175, "C13": 88, "C15": 48, "C22": 399, "C23": 166, "C25": -6, "C33": 248, "C35": 9, "C44": 86, "C46": -10, "C55": 89, "C66": 130}, "band_gap_eV": {"r²SCAN": 4.15, "HSE06": 5.3, "PBEsol": 3.59}, "gap_under_pressure_meV_per_GPa": {"r²SCAN": 0.8, "HSE06": -3.6, "PBEsol": 6.0}}, "lowest_form": {"charge": 2, "net_spin_μB": 0, "structure_in_r²SCAN": {"point_group_within_0.1_Å": "1", "in_words": "One Mg lies between the sites, with 5 O at 1.90 to 2.08 Å, 1 Zr at 2.53 Å and 1 Zr at 2.72 Å. The host's other largest moves are Zr by 0.36 Å.", "nearest_atoms_Å": ["Mg 0.00 0.00 0.00", "O 0.89 -1.52 -0.72", "O 0.31 1.01 -1.61", "O 0.38 -0.62 1.87", "O -0.16 1.80 0.91", "O -1.84 -0.94 0.26", "Zr -1.57 0.51 1.92", "Zr 2.25 -0.02 -1.53"]}, "Bader_charges_and_volumes_in_r²SCAN": "Mg +1.72 e and 4.4 Å³; the perfect host's O -1.34 e and 12.7 Å³; the perfect host's Zr +2.69 e and 10.0 Å³", "elastic_dipole_eV": {"r²SCAN": [2.8, 11.8, 8.7, 0.7, -5.4, -6.5], "HSE06": [3.9, 12.0, 11.1, 0.9, -5.6, -6.4], "PBEsol": [2.2, 11.7, 8.0, 0.5, -4.8, -6.1]}, "relaxation_volume_Å3": {"r²SCAN": 7.1, "HSE06": 7.4, "PBEsol": 6.8}, "relaxation_volume_with_the_Fermi_level_at_the_conduction_band_Å3": {"r²SCAN": 7.3, "HSE06": 6.3, "PBEsol": 8.7}}, "saddle": {"charge": 2, "net_spin_μB": 0, "structure_in_r²SCAN": {"point_group_within_0.1_Å": "1", "in_words": "One Mg lies between the sites, with 4 O at 1.84 to 2.04 Å. One Zr lies between the sites, with 3 O at 1.96 to 2.03 Å and 2 O at 2.19 to 2.29 Å. A site of Zr, which in the perfect crystal has 7 neighbours at a mean 2.16 Å, is empty, with 7 O at 2.16 to 2.41 Å from its middle. The host's other largest moves are O by 0.55 Å.", "nearest_atoms_Å": ["Mg -0.30 0.33 1.93", "Zr 0.47 -0.03 -1.37", "O 0.76 -1.09 1.41", "O 1.05 1.59 2.39", "O -1.33 1.39 0.72", "O 1.08 -1.89 -1.30", "O 1.55 0.94 -0.05", "O -0.93 1.27 -2.03", "O -1.61 1.14 3.26", "O 1.71 1.31 -2.58", "O -1.21 -1.30 -2.25", "O -1.78 -1.42 0.55"]}, "Bader_charges_and_volumes_in_r²SCAN": "Mg +1.71 e and 4.5 Å³; Zr +2.64 e and 10.9 Å³", "elastic_dipole_eV": {"r²SCAN": [15.9, 20.6, 19.0, 1.4, 3.6, -2.4], "HSE06": [16.3, 20.3, 21.1, 1.1, 3.3, -2.9], "PBEsol": [15.2, 20.3, 17.5, 1.8, 3.6, -2.1]}, "relaxation_volume_Å3": {"r²SCAN": 15.2, "HSE06": 14.6, "PBEsol": 14.5}, "relaxation_volume_with_the_Fermi_level_at_the_conduction_band_Å3": {"r²SCAN": 15.5, "HSE06": 13.5, "PBEsol": 16.4}}, "hop": {"largest_moves_between_its_ends": "Mg by (-0.6, -0.2, -2.7) Å and Zr by (0.9, 0.3, -1.5) Å", "barrier_eV": {"r²SCAN": 2.55, "HSE06": 2.5, "PBEsol": 2.5}, "migration_dipole_eV": {"r²SCAN": [13.1, 8.8, 10.4, 1.4, 9.0, -2.4], "HSE06": [12.4, 8.3, 10.0, 1.1, 8.9, -2.9], "PBEsol": [13.0, 8.6, 9.5, 1.8, 8.4, -2.1]}, "migration_volume_Å3": {"r²SCAN": 8.2, "HSE06": 7.2, "PBEsol": 7.8}, "slopes_of_the_barrier": {"meV_per_%_of_biaxial_strain": {"(0 0 1)": {"r²SCAN": -82, "HSE06": -75, "PBEsol": -96}}, "meV_per_%_of_strain_under_uniaxial_stress": {"[1 0 0]": {"r²SCAN": -38, "HSE06": -33, "PBEsol": -40}}}, "classical_rates_with_an_assumed_prefactor_of_1e13_per_s": {"at_400_°C": {"log10_of_hops_per_s": {"r²SCAN": -6.1, "HSE06": -5.7, "PBEsol": -5.7}, "factor_at_1_GPa_of_pressure": {"r²SCAN": 0.41, "HSE06": 0.46, "PBEsol": 0.43}, "range_of_the_methods_in_decades": 0.4}}}, "agreement_of_the_methods": "Each of the defect's volumes and slopes has 3 methods. Of the 7 that aren't close to zero, they agree on every sign, and their range is a median 18% of the largest size.", "series_in_r²SCAN": {"hydrostatic_pressure": {"volume_change_%": [-1.5, 0.0, 1.5], "pressure_GPa": [2.44, 0.0, -2.84], "lowest_form": {"mean_distance_from_Mg_to_its_5_nearest_O_Å": [1.982, 1.988, 1.996]}, "saddle": {"mean_distance_from_Mg_to_its_4_nearest_O_Å": [1.914, 1.928, 1.94]}, "barrier_eV": [2.685, 2.552, 2.425]}, "biaxial_strain_on_(0 0 1)": {"strain_%": [-2.0, -1.0, 0.0, 1.0, 2.0], "stress_GPa": [-7.99, -4.03, 0.0, 3.92, 7.67], "volume_change_per_unit_strain": 0.99, "lowest_form": {"mean_distance_from_Mg_to_its_5_nearest_O_Å": [1.98, 1.984, 1.988, 1.993, 1.998]}, "saddle": {"mean_distance_from_Mg_to_its_4_nearest_O_Å": [2.103, 2.036, 1.928, 1.926, 1.925]}, "barrier_eV": [2.451, 2.597, 2.552, 2.472, 2.327]}, "uniaxial_stress_along_[1 0 0]": {"strain_%": [-1.0, 0.0, 1.0], "stress_GPa": [-2.08, 0.0, 2.22], "volume_change_per_unit_strain": 0.52, "lowest_form": {"mean_distance_from_Mg_to_its_5_nearest_O_Å": [1.987, 1.988, 1.989]}, "saddle": {"mean_distance_from_Mg_to_its_4_nearest_O_Å": [1.919, 1.928, 1.936]}, "barrier_eV": [2.591, 2.552, 2.518]}}, "run_times": ["r²SCAN relaxation and search for lower states of the perfect supercell, in the DFT code (144 atoms): 147 s on 8 vCPUs (AMD EPYC).", "r²SCAN relaxation and search for lower states, in the DFT code (145 atoms): 218 s on 8 vCPUs (AMD EPYC).", "r²SCAN relaxations and searches for lower states under strain of the perfect supercell, in the DFT code, 3 runs (144 atoms): 333 to 593 s each on 8 vCPUs (AMD EPYC).", "r²SCAN relaxations and searches for lower states under strain, in the DFT code (145 atoms): 2,947 s on 8 vCPUs (AMD EPYC).", "r²SCAN saddle search and search for lower states, in the DFT code (145 atoms): 892 s on 8 vCPUs (AMD EPYC).", "r²SCAN saddle searches and searches for lower states under strain, in the DFT code (145 atoms): 4,969 s on 8 vCPUs (AMD EPYC).", "HSE06 relaxation and search for lower states of the perfect supercell, in the DFT code (144 atoms): 37 s on one H200.", "HSE06 relaxation and search for lower states, in the DFT code (145 atoms): 31 s on one H200.", "HSE06 saddle search and search for lower states, in the DFT code (145 atoms): 42 s on one H200.", "PBEsol relaxation and search for lower states of the perfect supercell, in the DFT code (144 atoms): 89 s on 8 vCPUs (AMD EPYC).", "PBEsol relaxation and search for lower states, in the DFT code (145 atoms): 114 s on 8 vCPUs (AMD EPYC).", "PBEsol saddle search and search for lower states, in the DFT code (145 atoms): 182 s on 8 vCPUs (AMD EPYC)."]}